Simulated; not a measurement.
{"formula": "HfCoGe", "space_group": "Pnma", "property": "surface energy and work function", "of": {"face": "(0 0 1)", "termination": "Co, with Ge at 0.30 Å beneath it as cut"}, "method": {"name": "r²SCAN on a slab", "program": "dft", "known_error": "In our r²SCAN tests on four faces of Fe and Ni, work functions were 0.25 to 1.0 eV too low, and Fe's mean surface energy matched measurement; other magnets' are untested."}, "notes": ["The slab was started in the crystal's magnetic order, and no other was tried at the face.", "The surface stress is rough: in our test on one face of a metal, it went from 0.8 to 1.9 N/m with the mesh and the thickness.", "The moments are sizes, for each element's outermost atoms, however deep those lie. Each is within a sphere whose radius is about 0.4 of its atom's shortest bond, so a change in that bond at the face changes the value by that alone.", "The slab is bare and stoichiometric. A learned potential (PET-OMat) chose its cut and starting positions, from which r²SCAN relaxed it. A reconstruction may have been missed, and no other thickness was tried.", "The values leave out spin–orbit coupling.", "The remaining notes are on the crystal's structure and ground state.", "r²SCAN can give a metal moments that are too large, or that the real one lacks, and can choose the wrong order."], "caution": "Some of these results are doubtful; see the notes after them.", "structure": {"cell": {"a": 6.437, "b": 3.98, "c": 7.08}, "sites": [["Hf", "4c", 0.0019, 0.25, 0.2016], ["Co", "4c", 0.1523, 0.25, 0.5645], ["Ge", "4c", 0.2766, 0.25, 0.8935]], "relaxed_in": "r²SCAN", "starting_structure": "a calculated one from the Materials Project", "slab": {"atoms": 24, "thickness_A": 14.2, "surface_cell": {"a": 3.98, "b": 6.44, "gamma": 90.0}}}, "values": {"surface_energy_J_per_m2": 2.13, "work_function_eV": 4.55, "tensile_surface_stress_averaged_over_directions_N_per_m": 2.6, "outer_atoms_move_out_from_slab_middle_A": {"Co": -0.08}, "moment_within_spheres_of_topmost_atoms_μB": {"Co": 1.81}, "their_moment_within_spheres_in_the_crystal_μB": {"Co": 1.01}}, "ground_state": {"method": "r²SCAN", "program": "dft", "energy_above_hull_meV_per_atom": 0, "magnetic_order": "ferromagnetic"}, "notes_on_the_results": {"notes": ["Those differ slightly, which adds to the error of any difference between the runs, and can by itself fail a check.", "The cut breaks 15.6 Co–Ge (2.37 Å), 15.6 Hf–Co (2.75 to 2.93 Å), 15.6 Hf–Ge (2.81 to 3.21 Å) and 7.8 Hf–Hf (3.48 Å) bonds per nm², for the two new faces together.", "The remaining notes are on the crystal's structure and ground state.", "Learned potentials relaxed some other structures of this formula and put them higher, and DFT didn't calculate them, so one may still be lower."]}, "run_times": {"this_property": ["The learned potential PET-OMat, first guess at the structure, which DFT may not use (12 atoms): 9 s on 4 vCPUs (AMD EPYC).", "The learned potential PET-OMat, screening and relaxations of candidate slabs, 3 runs (at most 96 atoms): from 58 s (1 face) to 2.8 min (13 faces) on 16 vCPUs, summing to 5.0 min.", "r²SCAN relaxation in a fixed cell, 2 runs (spin-polarised, cell with vacuum, 5 steps): 2.7 min (36 atoms, 40 k-points) and 4.3 min (24 atoms, 60 k-points) on 16 vCPUs.", "r²SCAN single point, 5 runs (spin-polarised): from 1.7 min (12 atoms, 1,232 k-points) to 3.1 min (24 atoms, 112 k-points, cell with vacuum) on 16 vCPUs (Intel Xeon), summing to 12 min.", "r²SCAN single point (12 atoms, 1,176 k-points, spin-polarised): 54 s on 16 vCPUs (AMD EPYC).", "r²SCAN relaxation in a fixed cell (24 atoms, 60 k-points, spin-polarised, cell with vacuum, 11 steps): 60 min on 16 vCPUs (Intel Xeon).", "Together these used 23 vCPU-hours.", "These runs were for 3 cuts of its faces together."]}}